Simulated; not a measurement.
{"formula": "Ba3In2Ga2", "space_group": "Immm", "property": "orbital make-up of the electronic states", "method": {"name": "r²SCAN, with Löwdin's projections of the states", "program": "our DFT code", "known_error": "In our tests on 61 crystals, our DFT code and VASP agreed within 0.05 eV on a centre and 1 point on a share nine times in ten, but another choice of orbitals often changes a share by 10 to 60% of itself, and typically moves a centre by 0.1 eV, or by 0.3 for an early metal's d and 0.7 for a metal's p."}, "notes": ["Our DFT code projects the states on free atoms' orbitals, made orthogonal by Löwdin's method, and our own script averages over energy, so counts and shares are approximate.", "A shell's centre is the mean energy of the middle 80% of its filled states, over all its element's atoms, and its marks are the means around their 10% and 90% points. Its count includes its share of the bonds, so a formally empty shell has one too.", "Energies are from the Fermi level, and states are counted down to −17 eV. A shell may have gaps between its marks, so its centre is a mean and needn't be a level. Weight in a distant band can pull a mark far out, and the centre too.", "Densities of states are of both spins, and are converged to about 5%, except beside narrow peaks and in dips. Those at the Fermi level are averaged over about 0.1 eV, so beside a steep edge they take in its tail.", "The rest of the states lies in shells that aren't named, such as most elements' outer s, or in no orbital, as between the atoms. Most metals' empty p shells aren't projected on, so their neighbours' counts and shares take in part of that weight.", "The empty d shell of Ba is projected on for the shares, and not for the counts.", "The d shell of Ba is wide enough to take in part of the neighbours' states, so its weight at the Fermi level can be too high.", "These states are calculated without spin–orbit coupling, which would split Ba 5p and In 5p."], "caution": "The crystal's structure or ground state is in some doubt; see the notes after the results.", "values": {"filled_shells": {"Ba 5p": {"electrons_per_atom": 6.0, "centre_eV": -14.06, "lower_mark_eV": -14.4, "upper_mark_eV": -13.7}, "In 5s": {"electrons_per_atom": 1.4, "centre_eV": -5.07, "lower_mark_eV": -7.0, "upper_mark_eV": -2.5}, "In 5p": {"electrons_per_atom": 2.8, "centre_eV": -1.31, "lower_mark_eV": -6.0, "upper_mark_eV": -0.3}, "Ga 4s": {"electrons_per_atom": 1.2, "centre_eV": -6.04, "lower_mark_eV": -7.6, "upper_mark_eV": -2.9}, "Ga 4p": {"electrons_per_atom": 2.5, "centre_eV": -1.96, "lower_mark_eV": -6.6, "upper_mark_eV": -0.4}}, "states_at_the_fermi_level_per_eV_per_atom": 0.19, "mean_states_per_eV_per_atom_in_ranges_from_the_fermi_level": {"−1.5 to 0 eV": 0.79, "−0.3 to 0 eV": 0.47, "0 to 0.3 eV": 0.59, "0 to 1.5 eV": 0.65}, "shares_at_the_fermi_level_percent": {"Ba 5d": 40, "In 5p": 29, "Ga 4p": 24, "In 5s": 1, "Ga 4s": 1, "the rest": 5}, "states_at_the_fermi_level_per_eV_per_atom_of_its_element": {"Ba 5d": 0.18, "In 5s": 0.007, "In 5p": 0.2, "Ga 4s": 0.005, "Ga 4p": 0.16}}, "structure": {"cell": {"a": 4.761, "b": 4.995, "c": 21.343}, "sites": [["Ba", "2a", 0, 0, 0], ["Ba", "4j", 0.5, 0, 0.1804], ["In", "4j", 0.5, 0, 0.3692], ["Ga", "4i", 0, 0, 0.4407]], "relaxed_in": "r²SCAN", "starting_structure": "a calculated one from the Alexandria database"}, "ground_state": {"method": "r²SCAN", "program": "our DFT code", "energy_above_hull_meV_per_atom": 32, "magnetic_order": "antiferromagnetic"}, "notes_on_the_results": {"notes": ["Within 1.5 eV of the Fermi level the density of states, per eV and atom and averaged over about 0.1 eV, is highest (1.35) at −0.50 eV. It stays above half of that from −1.48 to −0.23 eV. Within 1.5 eV of the Fermi level it is lowest (0.19) at the Fermi level.", "The remaining notes are on the crystal's structure and ground state.", "Only some starts reach its moments, and DFT often gives such a metal moments that the real one lacks, so this one's may not be real."]}, "run_times": {"this_property": ["Our DFT code, r²SCAN single point with density of states, 2 runs (14 atoms, 256 k-points, 1,372-point k-mesh for the density of states, spin-polarised): 5.3 to 6.3 min each on 16 vCPUs (AMD EPYC).", "Of these, the runs added for the analysis of the shells (methods run: r²SCAN) used 1.7 vCPU-hours.", "Of these, the runs added for the analysis of the Fermi level (methods run: r²SCAN) used 85 vCPU-minutes.", "A calculation may also rest on runs that weren't added for it."]}}